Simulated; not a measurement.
{"formula": "C10H20CuN2O4", "space_group": "P1", "property": "effective masses", "method": {"name": "r²SCAN+rVV10 without spin–orbit coupling or phonons, as the bare bands' conductivity masses, averaged over each edge's carriers at 300 K", "program": "The DFT code and BoltzTraP2 26.3.1"}, "notes": ["A carrier's mass is the harmonic mean over directions.", "The distance to the next band is the least at one k-point, among the states within 0.1 eV of the edge.", "A density-of-states mass is that of one band with both spins which would hold as many carriers.", "The moments are held in their order, which a real crystal may have lost at 300 K. Another order, even of nearly the same energy, can halve or double a heavy mass.", "Values are capped at 50 mₑ. A heavier mass is only rough, and the interpolation's noise can make it far too light.", "Coordinates of k are in the reciprocal axes of the conventional cell.", "The remaining notes are on the crystal's structure and ground state.", "r²SCAN binds monovalent Cu in oxides too weakly against divalent Cu and the metal, by about 0.1 eV for each Cu atom in our test against measurement. So it makes Cu₂O unstable against CuO and Cu, though the real one is stable.", "Without a U, the gap in r²SCAN+rVV10 of a compound with moments on an open d shell can be several times too narrow.", "r²SCAN+rVV10 can choose the wrong magnetic order, or give one to a crystal that really has none."], "caution": "Some of these results are doubtful; see the notes after them.", "structure": {"cell": {"a": 4.801, "b": 5.146, "c": 11.941, "alpha": 80.03, "beta": 90.92, "gamma": 80.34}, "sites": [["N", "1a", -0.0048, 0.0004, -0.0007], ["N", "1a", 0.2357, 0.6142, 0.7972], ["H", "1a", 0.1073, 0.2383, 0.1771], ["H", "1a", 0.0728, 0.7657, 0.766], ["H", "1a", 0.1259, 0.8647, 0.5288], ["H", "1a", 0.1501, 0.8457, 0.0353], ["H", "1a", 0.2097, 0.8305, 0.3303], ["H", "1a", 0.2202, 0.0378, 0.6342], ["H", "1a", 0.2148, 0.4193, 0.6604], ["H", "1a", 0.273, 0.7435, 0.1957], ["H", "1a", 0.3753, 0.6989, 0.839], ["H", "1a", 0.4002, 0.0555, 0.5059], ["H", "1a", 0.4638, 0.486, 0.4749], ["H", "1a", 0.5886, 0.0776, 0.2996], ["H", "1a", 0.634, 0.4097, 0.25], ["H", "1a", 0.6936, 0.7373, 0.6641], ["H", "1a", 0.6368, 0.9708, 0.0994], ["H", "1a", 0.7365, 0.6772, 0.4622], ["H", "1a", 0.7902, 0.358, 0.5518], ["H", "1a", 0.862, 0.2069, 0.3606], ["H", "1a", 0.881, 0.9228, 0.9442], ["H", "1a", 0.9609, 0.6834, 0.2636], ["Cu", "1a", 0.1225, 0.3108, 0.9044], ["C", "1a", 0.1087, 0.8248, 0.2484], ["C", "1a", 0.3051, 0.9238, 0.5701], ["C", "1a", 0.3803, 0.4886, 0.7062], ["C", "1a", 0.5206, 0.6756, 0.6198], ["C", "1a", 0.5724, 0.2332, 0.7687], ["C", "1a", 0.6369, 0.5392, 0.5222], ["C", "1a", 0.6476, 0.3797, 0.0277], ["C", "1a", 0.747, 0.2073, 0.2809], ["C", "1a", 0.798, 0.0989, 0.0824], ["C", "1a", 0.9526, 0.1041, 0.1959], ["O", "1a", 0.4093, 0.4696, 0.0571], ["O", "1a", 0.4599, 0.1056, 0.8536], ["O", "1a", 0.7802, 0.5117, 0.951], ["O", "1a", 0.8144, 0.1571, 0.7397]], "relaxed_in": "r²SCAN+rVV10", "starting_structure": "a measured one from the Crystallography Open Database"}, "values": {"electron_mass_mₑ": 39, "electron_masses_by_direction_mₑ": {"at 15° from the normal to the ac plane": 15, "at 11° from a": "over 50", "normal to the ab plane": "over 50"}, "electron_density_of_states_mass_mₑ": 11, "effective_density_of_conduction_states_at_300_K_per_cm3": 9.4e+20, "conduction_bottom_at": "zone-boundary point k = (0.5, 0.5, 0.5)", "distance_to_the_next_conduction_band_of_its_spin_eV": 2.21, "distance_to_the_conduction_bottom_of_the_other_spin_eV": 2.24, "hole_mass_mₑ": 12, "hole_masses_by_direction_mₑ": {"at 19° from [1−10]": 4.8, "at 19° from a": 20, "normal to the ab plane": "over 50"}, "hole_density_of_states_mass_mₑ": 5.4, "effective_density_of_valence_states_at_300_K_per_cm3": 3.2e+20, "valence_top_at": "zone-boundary point k = (0.5, 0, 0)", "distance_to_the_next_valence_band_of_its_spin_eV": 0.97, "distance_to_the_valence_top_of_the_other_spin_eV": 0.63}, "ground_state": {"method": "r²SCAN+rVV10", "program": "dft", "energy_above_hull_meV_per_atom": 96, "magnetic_order": "ferromagnetic", "kind_of_order_is_decided_in_this_method": false}, "notes_on_the_results": {"notes": ["Electrons, whose edge lies at the zone-boundary point k = (0.5, 0.5, 0.5): 15.2 mₑ at 15° from the normal to the ac plane, 85 at 11° from a and 7800 normal to the ab plane, with a harmonic mean of 38.7. Their density-of-states mass, that of one band with both spins which would hold as many carriers as all their valleys do, is 11.2 mₑ. At the edge's own wavevector, the next band of its spin lies 2.40 eV higher. Among the states within 0.1 eV of the edge, that vertical distance falls to about 2.21 eV. The other spin's edge lies about 2.24 eV higher.", "Holes, whose edge lies at the zone-boundary point k = (0.5, 0, 0): 4.81 mₑ at 19° from [1−10], 19.8 at 19° from a and 17000 normal to the ab plane, with a harmonic mean of 11.6. Their density-of-states mass, that of one band with both spins which would hold as many carriers as all their valleys do, is 5.43 mₑ. At the edge's own wavevector, the next band of its spin lies 1.15 eV lower. Among the states within 0.1 eV of the edge, that vertical distance falls to about 0.97 eV. The other spin's edge lies about 0.63 eV lower.", "The gap of these bands, 1.78 eV, is well under HSE06's, 4.09, but HSE06 can overstate the gaps of such compounds, so either may be the nearer.", "The remaining notes are on the crystal's structure and ground state.", "Its volume ends 6% smaller than in the measured structure from which it began. The calculation leaves out thermal and zero-point expansion.", "The magnetic order is undecided, since the lowest states are too close to rank with confidence.", "The gap depends on the order: in r²SCAN+rVV10 and on the same k-points, another state, with opposed spins and no net moment, has a gap that is 0.11 eV wider."], "on_the_method": {"known_error": "We have no test on magnets or on crystals of molecules or on bands as narrow as its electrons' and holes', whose masses depend strongly on the functional, and whose real carriers often hop as small polarons."}}, "run_times": {"this_property": ["r²SCAN+rVV10 single point with band energies, 4 runs (37 atoms, 168 k-points, spin-polarised): from 43 s (bands at 98 k-points) to 2.3 min (bands at 320 k-points) on 16 vCPUs, summing to 6.5 min.", "BoltzTraP2, band interpolation and Boltzmann transport (37 atoms, 2 bands, 258 irreducible k-points): 3 s on 4 vCPUs (AMD EPYC).", "Together these used 1.7 vCPU-hours."]}}